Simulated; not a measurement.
{"formula": "CoFeCrO4", "space_group": "P4_122", "property": "refractive index and optical absorption", "method": {"name": "r²SCAN+U by independent particles, moved to HSE06's gap, without excitons, local fields, phonons or spin–orbit coupling", "program": "dft", "known_error": "We have no test on magnets, and in our tests on 54 other crystals with direct gaps over 1.2 eV, it missed the refractive index measured below the gap by 3% on average."}, "notes": ["In a magnet one shift for all transitions is crude, and those within an ion's own shell, which colour many such crystals, are missing. Its magnetic order, with its orbitals, has less symmetry than the given structure, and so adds to any difference between polarisations. Domains, or warmth, would average that part out.", "The onsets share the error of HSE06's gap. In our tests on 44 magnetic insulators of 3d metals, HSE06 missed the measured gap, mostly an edge of absorption, by 0.7 eV on average, and was usually too wide.", "The remaining notes are on the crystal's structure and ground state.", "A non-collinear magnetic order, of which none was calculated, may be lower.", "In our tests on oxides, the gap in r²SCAN with a U missed measured ones by 0.5 eV on average, and was about as often too wide as too narrow.", "r²SCAN+U can choose the wrong magnetic order, or give one to a crystal that really has none."], "caution": "Some of these results are doubtful; see the notes after them.", "values": {"refractive_index_at_long_wavelengths": 2.16, "electronic_permittivity": 4.67, "refractive_index_at_589_nm": 2.25, "birefringence_at_long_wavelengths": 0.018, "birefringence_at_589_nm": 0.026, "abbe_number": 17, "onset_of_direct_absorption_at_1_per_μm_eV": 3.26, "onset_above_band_gap_eV": 0.6, "onset_of_direct_absorption_at_10_per_μm_eV": 3.55, "direct_absorption_at_589_nm_per_μm": 0, "efficiency_of_an_ideal_solar_cell_0.5_μm_thick_by_direct_absorption_percent": 2.0}, "structure": {"cell": {"a": 5.943, "c": 8.392}, "sites": [["Co", "4c", 0.2512, 0.2512, 0.375], ["Fe", "4a", 0, 0.2516, 0], ["Cr", "4b", 0.5, 0.2514, 0], ["O", "8d", 0.0224, 0.2533, 0.7585], ["O", "8d", 0.2533, 0.4787, 0.9874]], "relaxed_in": "r²SCAN+U (U = 2.3 eV on Co, 2.5 eV on Fe and 1 eV on Cr)", "starting_structure": "a calculated one from the Open Quantum Materials Database"}, "ground_state": {"method": "r²SCAN+U", "program": "dft", "energy_above_hull_meV_per_atom": 8, "magnetic_order": "ferrimagnetic"}, "notes_on_the_results": {"notes": ["Every transition is moved up by 1.13 eV, which makes the least direct gap 3.20 eV, as in HSE06. The band gap in HSE06 is 2.66 eV, and without a phonon or the flip of a spin nothing is absorbed between the two.", "The transition across r²SCAN+U's least direct gap, at M, is forbidden or nearly so: its Kane energy 2|p|²/m is under 0.01 eV. The first transition at that point whose mean Kane energy is 1 eV or more lies 2.11 eV higher.", "The polarisations' onsets lie close together: their spread, from where one reaches 1 per μm to where all do, is 0.06 eV.", "Up to 10 eV, the mean ε₂, smoothed by 0.1 eV, has peaks of 1.3 at 3.6 eV, 4.3 at 5.5 eV, 5.1 at 6.4 eV and 5.2 at 7.6 eV.", "Sunlight (AM1.5G) offers 4.4 mA/cm² above the band gap of 2.66 eV, of which a film 500 nm thick on a mirror, with no reflection at its front, absorbs 0.9 by direct transitions. With only the radiative loss of a perfect absorber with that gap, a film's efficiency would be 2.0%.", "The order of its spins splits polarisations that the given structure makes alike, so the spread of the onsets is unsure, and the birefringence may owe something to that order.", "The remaining notes are on the crystal's structure and ground state.", "In rougher runs, whose k-points may differ, another magnetic order lies only 0.6 meV per Co or Fe or Cr atom above the one that is given, and has a gap in r²SCAN+U that is about 0.3 eV narrower.", "In its magnetic order, a distortion shifts atoms by up to 0.01 Å, which is averaged out in the structure that is given."]}, "run_times": {"this_property": ["HSE06 single point with band energies (28 atoms, 30 k-points, bands at 6 k-points, spin-polarised): 2.6 min on 16 vCPUs (AMD EPYC).", "r²SCAN+U single point with independent-particle optics (28 atoms, 150 k-points, 75-point k-mesh for the optics, 277 bands, k·p interpolation between the k-points, spin-polarised): 2.6 min on 16 vCPUs (AMD EPYC).", "r²SCAN+U single point with independent-particle optics (28 atoms, 150 k-points, 1 k-point for the optics, 98 empty bands, spin-polarised): 3.4 min on 16 vCPUs (AMD EPYC).", "Together these used 2.3 vCPU-hours."]}}